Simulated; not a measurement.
{"formula": "FeAgZn", "space_group": "P4/nmm", "property": "orbital make-up of the electronic states", "method": {"name": "r²SCAN, with Löwdin's projections of the states", "program": "our DFT code", "known_error": "In our tests on 61 crystals, our DFT code and VASP agreed within 0.05 eV on a centre and 1 point on a share nine times in ten, but another choice of orbitals often changes a share by 10 to 60% of itself, and typically moves a centre by 0.1 eV, or by 0.3 for an early metal's d and 0.7 for a metal's p."}, "notes": ["Our DFT code projects the states on free atoms' orbitals, made orthogonal by Löwdin's method, and our own script averages over energy, so counts and shares are approximate.", "A shell's centre is the mean energy of the middle 80% of its filled states, over all its element's atoms, and its marks are the means around their 10% and 90% points. Its count includes its share of the bonds, so a formally empty shell has one too.", "In our tests against measurement (in arXiv:1505.05245 and arXiv:2007.11150), r²SCAN put the d states of Zn and Cd 1.6 to 3.2 eV too high.", "Energies are from the Fermi level, and states are counted down to −12 eV, or −17 for Zn 3d. A shell may have gaps between its marks, so its centre is a mean and needn't be a level. Weight in a distant band can pull a mark far out, and the centre too.", "Densities of states are of both spins, and are converged to about 5%, except beside narrow peaks and in dips. Those at the Fermi level are averaged over about 0.1 eV, so beside a steep edge they take in its tail.", "The remaining notes are on the crystal's structure and ground state.", "r²SCAN puts the magnetic metals Cr, Fe and Co too low in energy beside many of their compounds, so one that has been made can seem unstable, most of all where that element is among its competing phases.", "r²SCAN can give a metal moments that are too large, or that the real one lacks, and can choose the wrong order."], "caution": "Some of these results are doubtful; see the notes after them.", "values": {"filled_shells": {"Fe 3d": {"electrons_per_atom": 6.8, "centre_eV": -2.57, "lower_mark_eV": -4.5, "upper_mark_eV": -0.8}, "Ag 4d": {"electrons_per_atom": 9.9, "centre_eV": -5.0, "lower_mark_eV": -6.4, "upper_mark_eV": -3.8}, "Zn 3d": {"electrons_per_atom": 10.0, "centre_eV": -7.55, "lower_mark_eV": -7.8, "upper_mark_eV": -6.8}}, "states_at_the_fermi_level_per_eV_per_atom": 0.43, "mean_states_per_eV_per_atom_in_ranges_from_the_fermi_level": {"−1.5 to 0 eV": 0.59, "−0.3 to 0 eV": 0.43, "0 to 0.3 eV": 0.51, "0 to 1.5 eV": 0.39}, "shares_at_the_fermi_level_percent": {"Fe 3d": 53, "Ag 4d": 3, "Zn 3d": 1, "the rest": 43}, "states_at_the_fermi_level_per_eV_per_atom_of_its_element": {"Fe 3d": 0.69, "Ag 4d": 0.039, "Zn 3d": 0.011}}, "structure": {"origin_choice": 2, "cell": {"a": 3, "c": 9.52}, "sites": [["Fe", "2c", 0.25, 0.25, 0.0626], ["Ag", "2c", 0.25, 0.25, 0.395], ["Zn", "2c", 0.25, 0.25, 0.783]], "relaxed_in": "r²SCAN", "starting_structure": "a calculated one from the Alexandria database"}, "ground_state": {"method": "r²SCAN", "program": "our DFT code", "energy_above_hull_meV_per_atom": 51, "magnetic_order": "antiferromagnetic"}, "notes_on_the_results": {"notes": ["Within 1.5 eV of the Fermi level the density of states, per eV and atom and averaged over about 0.1 eV, is highest (0.81) at −1.40 eV. Within 1.5 eV of the Fermi level it is lowest (0.25) at +0.85 eV.", "The rest of the states lies in shells that aren't named, such as most elements' outer s, or in no orbital, as between the atoms. At the Fermi level it is so large that the named shells are a poor description. Most metals' empty p shells aren't projected on, so their neighbours' counts and shares take in part of that weight."]}, "run_times": {"this_property": ["Our DFT code, r²SCAN single point with density of states (12 atoms, 432 k-points, 1,936-point k-mesh for the density of states, spin-polarised): 43 s on 16 vCPUs (Intel Xeon)."]}}